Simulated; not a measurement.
{"formula": "Pb2CrUO6", "space_group": "C2/m", "property": "magnetic ground state among collinear orders", "method": {"name": "r²SCAN+U (U = 1 eV on Cr and 1 eV on uranium)", "program": "dft", "known_error": "On oxides and halides with a U in our tests, it told rightly whether a magnet has a net moment or is an antiferromagnet in 158 of 184, missed measured ordered moments by 0.3 μB on average, and gave an order to 10 of 11 that really have none."}, "notes": ["The moments are spins alone, and a site's is that within a sphere whose radius is about 0.4 of its atom's shortest bond.", "The values with spin–orbit coupling rest on a further run, with no atom moved and the spins started along c. All the others leave it out. A small change in an actinide's spin doesn't show that the coupling matters little.", "The moments on uranium are the spins alone, without the orbital moment, which opposes the spin and is usually as large or larger. The real moments on uranium, and their order, may be quite different, or they may vanish.", "In our tests on oxides, the gap in r²SCAN with a U missed measured ones by 0.5 eV on average, and was about as often too wide as too narrow.", "With spin–orbit coupling a gap in r²SCAN+U is usually too narrow, so it needn't be nearer the real one than the gap without."], "caution": "Some of these results are doubtful; see the notes after them.", "values": {"magnetic_order": "antiferromagnetic", "kind_of_order_is_decided_in_this_method": true, "net_moment_μB_per_formula_unit": 0.0, "site_moments_μB": {"Cr": [2.44, -2.44], "U": [0.85, -0.85]}, "with_spin_orbit": {"sizes_of_spin_moments_μB": {"Cr": 2.44, "U": 0.78}}, "without_it_on_the_same_k_points": {"sizes_of_spin_moments_μB": {"Cr": 2.44, "U": 0.85}}, "list_of_orders": [{"order": "the ground state's order (spins opposed in all of the Cr–U pairs at 4.04 Å, half at 4.13 Å and half of the Cr–Cr pairs at 5.73 Å)", "energy_meV_per_magnetic_atom": -5.1}, {"order": "spins opposed in all of the Cr–U pairs at 4.04 Å, none at 4.13 Å and all of the Cr–Cr pairs at 5.73 Å", "energy_meV_per_magnetic_atom": -4.8}, {"order": "spins opposed in half of the Cr–U pairs at 4.04 Å, half at 4.13 Å and all of the Cr–Cr pairs at 5.73 Å", "energy_meV_per_magnetic_atom": -4.6}, {"order": "spins opposed in all of the Cr–U pairs at 4.04 Å, all at 4.13 Å and none of the Cr–Cr pairs at 5.73 Å", "energy_meV_per_magnetic_atom": -2.8}, {"order": "parallel spins", "energy_meV_per_magnetic_atom": 0}]}, "structure": {"cell": {"a": 9.882, "b": 5.793, "c": 5.889, "beta": 125.18}, "sites": [["Pb", "4i", 0.2546, 0, 0.7782], ["Cr", "2a", 0, 0, 0], ["U", "2d", 0, 0.5, 0.5], ["O", "4i", 0.2427, 0, 0.3045], ["O", "8j", 0.0416, 0.2419, 0.8031]], "relaxed_in": "r²SCAN+U (U = 1 eV on Cr and 1 eV on uranium)", "starting_structure": "a calculated one from the Alexandria database"}, "ground_state": {"method": "r²SCAN+U", "program": "dft", "energy_above_hull_meV_per_atom": 32}, "notes_on_the_results": {"notes": ["By their coarse meshes of k-points, the list's energies can be several meV off.", "Spins are opposed in all of the Cr–U pairs at 4.04 Å and in half at 4.13 Å. The spins form alternating (111) layers, 2.9 Å apart. The pairs that O bridges at over 140° are Cr–O–U at 4.04 Å (160°), all opposed; and Cr–O–U at 4.13 Å (161°), half opposed.", "This is the lowest state found from 11 collinear starts. The list's distances and energies, per Cr or U atom, are from rougher runs with fewer k-points, on the structure relaxed from parallel spins. With the full k-points, and relaxed only where that promised a gain, this state lies 5.1 meV per Cr or U atom below parallel spins. Relaxing this order promised next to no gain, so its structure is the one to which the parallel start relaxed. Started afresh on this state's own structure, with no atom moved, parallel spins lie 5.1 meV per Cr or U atom above it. The list leaves out further states, from −4.1 up.", "The electrons with a U may settle in several states, and this is the lowest that a search found in this cell."]}}